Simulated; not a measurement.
{"formula": "Ca3(SeO4)(TeO3)2", "space_group": "P2_1", "property": "orbital make-up of the electronic states", "method": {"name": "r²SCAN, with Löwdin's projections of the states", "program": "our DFT code", "known_error": "In our tests on 61 crystals, our DFT code and VASP agreed within 0.05 eV on a centre and 1 point on a share nine times in ten, but another choice of orbitals often changes a share by 10 to 60% of itself, and typically moves a centre by 0.1 eV, or by 0.3 for an early metal's d and 0.7 for a metal's p."}, "notes": ["Our DFT code projects the states on free atoms' orbitals, made orthogonal by Löwdin's method, and our own script averages over energy, so counts and shares are approximate.", "A shell's centre is the mean energy of the middle 80% of its filled states, over all its element's atoms, and its marks are the means around their 10% and 90% points. Its count includes its share of the bonds, so a formally empty shell has one too.", "What a shell has below the lowest energy that is counted, as in the 2s bands of N, O and F, is left out, so its count can be short.", "Energies are from the valence-band top, and states are counted down to −12 eV, or −17 for Te 5s. A shell may have gaps between its marks, so its centre is a mean and needn't be a level. Weight in a distant band can pull a mark far out, and the centre too.", "The shares of the highest filled and the lowest empty state are means over any states that are degenerate with them. Those within 0.3 eV can differ, since a flatter band nearby can outweigh that state.", "The rest of the states lies in shells that aren't named, such as most elements' outer s, or in no orbital, as between the atoms. Most metals' empty p shells aren't projected on, so their neighbours' counts and shares take in part of that weight.", "The empty d shell of Ca is projected on for the shares, and not for the counts.", "The d shell of Ca is wide enough to take in part of the neighbours' states, so its weight in the filled states can be too high.", "These states are calculated without spin–orbit coupling, which would split Se 4p and Te 5p.", "The remaining notes are on the crystal's structure and ground state.", "The gap in r²SCAN is typically 20 to 30% too narrow, by our tests."], "structure": {"cell": {"a": 8.39, "b": 5.62, "c": 11.168, "beta": 108.38}, "sites": [["Ca", "2a", 0.0094, 0, 0.1328], ["Ca", "2a", 0.0405, 0.4331, 0.3934], ["Ca", "2a", 0.3239, 0.4759, 0.1996], ["Te", "2a", 0.2649, 0.9856, 0.952], ["Te", "2a", 0.2945, 0.9595, 0.4346], ["Se", "2a", 0.3498, 0.4757, 0.7196], ["O", "2a", 0.0863, 0.8832, 0.8157], ["O", "2a", 0.123, 0.063, 0.4944], ["O", "2a", 0.1607, 0.2282, 0.0181], ["O", "2a", 0.1787, 0.7299, 0.3176], ["O", "2a", 0.2134, 0.3708, 0.7843], ["O", "2a", 0.2139, 0.753, 0.0541], ["O", "2a", 0.252, 0.5935, 0.5806], ["O", "2a", 0.2411, 0.2015, 0.3126], ["O", "2a", 0.4662, 0.6826, 0.8113], ["O", "2a", 0.4688, 0.2561, 0.6997]], "relaxed_in": "r²SCAN", "starting_structure": "a calculated one from the Open Quantum Materials Database"}, "values": {"filled_shells": {"Te 5s": {"electrons_per_atom": 1.3, "centre_eV": -7.63, "lower_mark_eV": -8.9, "upper_mark_eV": -0.7}, "Te 5p": {"electrons_per_atom": 1.9, "centre_eV": -3.61, "lower_mark_eV": -5.2, "upper_mark_eV": -0.8}, "Se 4p": {"electrons_per_atom": 1.4, "centre_eV": -5.84, "lower_mark_eV": -6.0, "upper_mark_eV": -4.0}, "O 2p": {"electrons_per_atom": 5.1, "centre_eV": -2.12, "lower_mark_eV": -5.3, "upper_mark_eV": -0.6}}, "shares_within_0.3_eV_of_the_valence_band_top_percent": {"O 2p": 75, "Te 5p": 11, "Te 5s": 9, "Ca 3d": 2, "the rest": 3}, "shares_within_0.3_eV_of_the_conduction_band_bottom_percent": {"O 2p": 31, "Te 5p": 28, "Ca 3d": 8, "Te 5s": 1, "the rest": 32}, "shares_of_the_highest_filled_state_percent": {"O 2p": 76, "Te 5p": 11, "Te 5s": 9, "Ca 3d": 1, "the rest": 3}, "shares_of_the_lowest_empty_state_percent": {"Te 5p": 34, "O 2p": 28, "Ca 3d": 8, "the rest": 29}}, "ground_state": {"method": "r²SCAN", "program": "our DFT code", "energy_above_hull_meV_per_atom": 21, "magnetic_order": "none"}, "run_times": {"this_property": ["Our DFT code, r²SCAN single point with density of states, 2 runs (32 atoms, 60 k-points, 420-point k-mesh for the density of states): 2.6 to 3.7 min each on 16 vCPUs (AMD EPYC).", "Of these, the runs added for the analysis of the shells (methods run: r²SCAN) used 42 vCPU-minutes.", "Of these, the runs added for the analysis of the band edges (methods run: r²SCAN) used 60 vCPU-minutes.", "A calculation may also rest on runs that weren't added for it."]}}